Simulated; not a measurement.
{"formula": "SmS", "space_group": "Fm-3m", "property": "relaxed structure and ground state", "method": {"name": "BLYP", "program": "dft", "in_general": "The crystal is relaxed with density functional theory in a plane-wave PAW code, using BLYP, a GGA functional, with spin. DFT starts from a learned potential's guess (PET-MAD or PET-OMat) where that lies near the starting structure, and from the starting structure too where the guess goes far. A few collinear magnetic orders are tried wherever a moment survives, and the relaxation keeps the starting symmetry unless such an order lowers it. All this is at 0 K, for perfectly ordered crystals, without zero-point energy, spin–orbit coupling, a Hubbard U or long-range dispersion forces.", "caveats": ["The formation energy may be measured from another state of elemental Sm than the real one, which is trivalent (Temmerman et al., arXiv:cond-mat/0610263). With 4f in the valence, our tests mostly made that metal partly or wholly divalent.", "Sm's 4f electrons are in the valence, without spin–orbit coupling or multiplets, so its moment is a spin moment alone. The real Sm²⁺ ion has no moment in its ground state, since its orbital moment cancels its spin. So the magnetic order here isn't real, though in our tests with r²SCAN+U it moved the gap by 0.5 eV.", "The ground state's runs didn't search the filling of the open d or f shell, so a state of lower energy, perhaps with a gap, may have been missed.", "Its ground states have the 4f electrons of Sm in the valence, without multiplets, so a moment is a spin moment alone. The real Sm²⁺ ion has no moment in its ground state, since its orbital moment cancels its spin. So the magnetic order here isn't real, though in our tests with r²SCAN+U it moved the gap by 0.5 eV."]}, "notes": ["Sm's 4f electrons are in the valence, without spin–orbit coupling or multiplets, so its moment is a spin moment alone. The real Sm²⁺ ion has no moment in its ground state, since its orbital moment cancels its spin. So the magnetic order here isn't real, though in our tests with r²SCAN+U it moved the gap by 0.5 eV.", "The formation energy may be measured from another state of elemental Sm than the real one, which is trivalent (Temmerman et al., arXiv:cond-mat/0610263). With 4f in the valence, our tests mostly made that metal partly or wholly divalent."], "structure": {"cell": {"a": 5.954}, "sites": [["Sm", "4a", 0, 0, 0], ["S", "4b", 0.5, 0.5, 0.5]], "relaxed_in": "BLYP", "starting_structure": "a measured one from the Crystallography Open Database", "before_relaxation": {"space_group": "Fm-3m", "cell": {"a": 5.97}, "sites": [["Sm", "4a", 0, 0, 0], ["S", "4b", 0.5, 0.5, 0.5]]}}, "values": {"volume_Å3_per_atom": 26.39, "density_g_per_cm3": 5.74, "formation_energy_eV_per_atom": -2.236, "band_gap_eV": 0.0, "magnetic_order": "ferromagnetic", "net_spin_moment_μB_per_formula_unit": 5.92, "largest_atomic_spin_moment_μB": 5.69}, "measured": ["Measured at an unlisted temperature: a = 5.970 Å (Wyckoff, Crystal Structures, volume 1, 1963; COD 9008719). The relaxed volume is 0.8% smaller."], "notes_on_the_results": {"notes": ["Relaxed SmS: space group Fm-3m, 2 atoms in the primitive cell, 26.39 Å³ per atom, 5.74 g/cm³", "Neighbours: Sm has 6 S at 2.98 Å [SmS₆ octahedron]. S has 6 Sm at 2.98 Å.", "DFT ends in this structure both from the starting structure and from a learned potential's guess.", "Formation energy: −2.236 eV per atom, from rhombohedral Sm (space group R-3m, ferromagnetic in BLYP) and orthorhombic S₈ (space group Fddd).", "Magnetism: ferromagnetic, with a net moment of 5.92 μB per formula unit (μ₀M = 1.307 T). The pairs that S bridges at over 140° are Sm–S–Sm at 5.95 Å (180°). The moments within atomic spheres, whose radii are about 0.4 of each atom's shortest bond and so grow with it, are Sm 5.69, S −0.04 μB.", "This is the lowest state found from 13 collinear starts. On the structure relaxed from parallel spins, rougher runs with fewer k-points give the states these energies in meV per Sm, by the share of Sm–Sm pairs that are opposed: parallel, 0; 1/4 at 4.21 Å and half at 5.95 Å, +24; 2/3 at 4.21 Å and none at 5.95 Å, +37; half at 4.21 Å and all at 5.95 Å, +40. With each relaxed and with the full k-points, the best other state of short period lies 36 meV per Sm higher. An order that turns over less often, as with two layers up and two down, or unevenly, as with one spin in four, lies closer to parallel spins, at +24 meV per Sm in the rougher runs, but isn't counted as the best other state. The list leaves out further states, from +43 up.", "Band gap (BLYP): none, so it is a metal. The density of states at the Fermi level, averaged over about 0.1 eV, is 2.84 per eV per atom. Its spin polarisation is 95%, in favour of the majority spin."]}, "run_times": {"this_calculation": ["The learned potential PET-OMat, first guess at the structure, which DFT may not use (2 atoms): 8 s on 4 vCPUs (AMD EPYC).", "BLYP single point, 18 runs (spin-polarised): from 2 s (2 atoms, 6×6×6 k-mesh) to 45 s (8 atoms, 256 k-points, light settings) on 4 vCPUs (Intel Xeon), summing to 3.7 min.", "BLYP relaxation, 3 runs (2 atoms, spin-polarised): from 7 s (9×9×9 k-mesh, 3 steps) to 51 s (13×13×13 k-mesh, 5 steps) on 4 vCPUs (Intel Xeon), summing to 81 s.", "BLYP relaxation (4 atoms, 1,936 k-points, spin-polarised, 4 steps): 2.1 min on 16 vCPUs (Intel Xeon).", "BLYP single point with band energies (2 atoms, 16×16×16 k-mesh, bands at 145 k-points, spin-polarised): 25 s on 4 vCPUs (Intel Xeon).", "Together these used 57 vCPU-minutes."]}}